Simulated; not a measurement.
{"film": "amorphous In–Ga–Zn oxide (In:Ga:Zn = 2:1:3)", "defect": "one H in an oxygen vacancy", "method": "Plane-wave PAW DFT in VASP 6.6.1, with the potentials In_d, Ga_d_GW, Zn, O and H, at 450 eV, in a periodic amorphous cell of about 72 metal atoms, made self-consistent at the one k-point (¼, ¼, ¼). Each run begins with a rough one in PBEsol, which in a charged cell gives a BRMIX warning, as it starts from neutral atoms. Every run is a single point at a structure that r²SCAN relaxed in our DFT code, in a cell that a learned potential had quenched. A defect's structure is a minimum from a search about one site. It needn't be the lowest there, nor its charge the stable one. The cell has one defect for about 100 O, and a uniform background cancels any charge. Its O are matched to the perfect film's by the least movement, which also names any vacant site, and a distance from the defect is from the nearest of that site and its H. r²SCAN and LAK are meta-GGAs, and HSE06 is a screened hybrid. A hyperfine coupling, as ESR or ENDOR sees it, is between the cell's one unpaired electron and a nucleus, with the atoms at rest, scalar relativity and no spin–orbit coupling. It has an isotropic (Fermi contact) part and a dipolar one, and its principal values include both. The core's polarisation is included for O, and left out for the metals. The nuclear g-factors are 5.586 for ¹H, −0.758 for ¹⁷O, 1.231 for ¹¹⁵In, 1.344 for ⁶⁹Ga and 0.350 for ⁶⁷Zn, from PySCF's table. An atom's spin is that within its own sphere, so the atoms' spins add up to less than one, and H's small sphere holds only about 37% of a neutral H atom's. The spread is the share of the atoms over which the spin lies, by the participation ratio of their spins' sizes. The pattern's standard deviation is that in field of all the ESR lines together, resolved splittings included, from the couplings of all the cell's In, Ga and H, taken as those isotopes, over all directions, at a g of 2 and in a much greater field. It isn't one line's width, and where one nucleus gives most of it, ESR may see separate lines. In, Ga and Zn count as bonded to O within 2.65, 2.35 and 2.5 Å, and to H within 2.45, 2.2 and 2.25, and H to O within 1.3.", "film's_making": "The film is modelled by 7 cubic, periodic and stoichiometric cells of 162 atoms, with no surface and no hydrogen of their own. A learned potential cooled each from a melt, at 10 K/ps from 1,900 to 700 K, at no pressure. 3 more of this film's cells were dropped for beginning to crystallise. r²SCAN relaxed the cells to zero pressure, though a cube keeps a shear stress of about 1 GPa, and aged them: it put a vacancy (neutral, and +2) or a proton at each O, or a hydride beside each metal atom, relaxed, undid that and relaxed again, and kept any form that was over 0.04 eV lower with no O–O or metal–metal bond. A wider search can still find lower ones. A sputtered or ALD film isn't made so, and its structure may differ.", "known_errors": "Such a form is almost never the stable one, and many sites have none. Of about 2,100, 99% lay over the mean of the two neighbouring charges in HSE06, and a neutral H atom by 1.7 to 3.2 eV. In eight small radicals in r²SCAN, each element's largest principal values were on average within 3% of those of PySCF with all electrons. In another, whose spin lies in a p orbital of O, r²SCAN's isotropic part there was 50% too large, and HSE06's 4%. At a Zn with spin in its d shell, the core's term that is left out can exceed the isotropic coupling. In six defects' cells in r²SCAN, four k-points moved the largest isotropic coupling by at most 3%, though in three the gap closed, so a larger cell, which wasn't tried, might not hold the electron so. LAK's and HSE06's values are at r²SCAN's structure, and would differ at their own. No second code has repeated a film.", "lab_check": "Against the largest principal values at ten nuclei, of interstitial Zn in ZnSe, H in CaF₂, muonium in MgO and the radicals ZnH, GaO and InO, HSE06's median miss was 5%, with eight within 30%, which passes our bars of 15% and three quarters. r²SCAN's was 5%, and LAK's 6%. But the only Ga and In among them, in GaO and InO, were 46 and 68% too small in HSE06, 30 and 44% in r²SCAN, and 10 and 12% in LAK. We found no measured coupling of a vacancy, or in a film.", "series": "Hyperfine couplings: single H atoms in oxygen vacancies in amorphous In–Ga–Zn oxide (In:Ga:Zn = 2:1:3)", "cell": {"name": "cell 5, site 154", "atoms_with_no_defect": "In24 Ga12 Zn36 O90", "side_Å": 12.71, "film's_density_g/cm³": 6.06}, "charge": "0", "hydrogen_is": "H on metal", "metals_about_the_vacant_site_in_the_perfect_film": "In3Zn", "atoms_within_4_Å_of_the_defect_or_described_below,_by_their_numbers_in_this_cell,_xyz_in_Å": "the vacant site: 0.22 0.36 -0.44; H 161: 0.00 0.00 0.00; In 1: 1.83 0.01 0.64; In 4: -1.60 -0.51 -1.07; O 141: -1.69 1.72 -0.80; Zn 52: -0.71 2.07 0.94; O 142: 0.76 -1.42 2.03; O 96: 1.24 2.12 1.20; Zn 58: -0.87 -2.24 1.17; O 137: 2.75 1.06 -1.02; O 89: -0.65 -0.44 -2.92; O 81: -0.68 -2.58 -0.75; O 110: -2.66 -1.42 0.70; O 112: 2.52 -1.87 -0.07; Zn 45: 1.20 -2.57 -1.36; O 77: -2.08 1.31 2.13; Ga 27: -1.40 2.79 -2.30; In 9: 2.25 2.52 -2.62; Zn 40: 3.35 -0.38 -2.25; Zn 56: 1.72 3.71 0.18; O 155: 2.01 -1.77 -2.95; O 154: 0.26 3.00 -3.12; Zn 65: 1.89 -3.02 1.39; Zn 59: -3.44 0.03 1.77; In 2: 3.42 3.44 5.95; In 14: 4.91 2.34 -4.04", "about_this_form": ["In r²SCAN this form's highest filled level lies over the conduction edge or within 0.3 eV of it, so in a larger cell the band may take its electrons."], "electrons": "one more than O²⁻, OH⁻, H⁻ and H₂ need", "spin's_spread": {"r²SCAN": 0.071, "LAK": 0.061, "HSE06": 0.05}, "atom_with_the_most_spin_in_its_sphere": {"r²SCAN": "In 9", "LAK": "In 9", "HSE06": "In 9"}, "nuclei,_which_are_any_H_and_the_atoms_with_the_most_spin_or_contact_density": [{"nucleus": "¹H of atom 161", "neighbours_(and_how_many_O_each_metal_has)": "In at 1.93 Å (5 O), In at 2.00 Å (5 O); nearest O at 2.54 and 2.59 Å", "spin_in_s,_p_and_d": {"r²SCAN": "0.004 0.000 0.000", "LAK": "0.003 0.000 0.000", "HSE06": "0.003 0.000 0.000"}, "isotropic_coupling_MHz": {"r²SCAN": 17.2, "LAK": 13.5, "HSE06": 12.5}, "principal_values_MHz": {"r²SCAN": [16.5, 16.6, 18.5], "LAK": [12.7, 12.8, 14.9], "HSE06": [11.7, 11.8, 14.0]}}, {"nucleus": "¹¹⁵In of atom 9", "neighbours": "O at 2.11, 2.15, 2.16 and 2.22 Å; nearest metal In at 3.02 Å", "from_the_defect_Å": 3.68, "in_the_perfect_film": "O at 2.12, 2.14, 2.19, 2.21, 2.26 and 2.59 Å; nearest metal Zn at 3.18 Å", "moved_from_there_Å": 2.03, "spin_in_s,_p_and_d": {"r²SCAN": "0.092 0.043 0.006", "LAK": "0.099 0.050 0.004", "HSE06": "0.116 0.048 0.008"}, "isotropic_coupling_MHz": {"r²SCAN": 2885, "LAK": 2888, "HSE06": 3328}, "principal_values_MHz": {"r²SCAN": [2834, 2836, 2984], "LAK": [2828, 2830, 3004], "HSE06": [3269, 3271, 3445]}}, {"nucleus": "⁶⁷Zn of atom 56", "neighbours": "O at 1.85, 1.95 and 2.01 Å; nearest metal Zn at 3.03 Å", "from_the_defect_Å": 3.72, "in_the_perfect_film": "O at 1.81, 1.85 and 2.02 Å; nearest metal Zn at 2.88 Å", "moved_from_there_Å": 0.38, "spin_in_s,_p_and_d": {"r²SCAN": "0.029 0.032 0.012", "LAK": "0.030 0.035 0.013", "HSE06": "0.032 0.034 0.011"}, "isotropic_coupling_MHz": {"r²SCAN": 132, "LAK": 133, "HSE06": 138}, "principal_values_MHz": {"r²SCAN": [123, 128, 145], "LAK": [123, 127, 148], "HSE06": [129, 133, 152]}}, {"nucleus": "¹⁷O of atom 137", "neighbours_(and_how_many_O_each_metal_has)": "Zn at 1.99 Å (4 O), In at 2.17 Å (5 O), In at 2.17 Å (6 O), In at 2.22 Å (4 O)", "from_the_defect_Å": 2.69, "in_the_perfect_film": "Zn at 1.99 Å (4 O), In at 2.14 Å (5 O), In at 2.17 Å (6 O), In at 2.21 Å (6 O)", "moved_from_there_Å": 0.12, "spin_in_s,_p_and_d": {"r²SCAN": "0.010 0.057 0.000", "LAK": "0.010 0.062 0.000", "HSE06": "0.012 0.060 0.000"}, "isotropic_coupling_MHz": {"r²SCAN": -92, "LAK": -95, "HSE06": -107}, "principal_values_MHz": {"r²SCAN": [-81, -81, -114], "LAK": [-84, -84, -118], "HSE06": [-94, -95, -131]}}, {"nucleus": "¹⁷O of atom 154", "neighbours_(and_how_many_O_each_metal_has)": "Ga at 1.86 Å (4 O), Ga at 1.86 Å (4 O), In at 2.11 Å (4 O)", "from_the_defect_Å": 3.76, "in_the_perfect_film": "Ga at 1.86 Å (4 O), Ga at 1.89 Å (5 O), In at 2.19 Å (6 O)", "moved_from_there_Å": 0.37, "spin_in_s,_p_and_d": {"r²SCAN": "0.008 0.045 0.000", "LAK": "0.008 0.052 0.000", "HSE06": "0.009 0.046 0.000"}, "isotropic_coupling_MHz": {"r²SCAN": -75, "LAK": -79, "HSE06": -83}, "principal_values_MHz": {"r²SCAN": [-65, -66, -93], "LAK": [-69, -69, -97], "HSE06": [-73, -73, -102]}}, {"nucleus": "¹¹⁵In of atom 2", "neighbours": "O at 2.05, 2.06, 2.11, 2.23 and 2.63 Å; nearest metal In at 3.30 Å", "from_the_defect_Å": 7.67, "in_the_perfect_film": "O at 2.05, 2.08, 2.11, 2.26 and 2.52 Å; nearest metal In at 3.25 Å", "moved_from_there_Å": 0.26, "spin_in_s,_p_and_d": {"r²SCAN": "0.003 0.000 0.000", "LAK": "0.002 0.000 0.000", "HSE06": "0.002 0.000 0.000"}, "isotropic_coupling_MHz": {"r²SCAN": 99, "LAK": 70, "HSE06": 68}, "principal_values_MHz": {"r²SCAN": [98, 98, 101], "LAK": [69, 69, 72], "HSE06": [67, 67, 69]}}, {"nucleus": "¹¹⁵In of atom 14", "neighbours": "O at 2.11, 2.19, 2.22, 2.23, 2.24 and 2.35 Å; nearest metal Ga at 3.00 Å", "from_the_defect_Å": 6.24, "in_the_perfect_film": "O at 2.08, 2.09, 2.09 and 2.12 Å; nearest metal In at 3.25 Å", "moved_from_there_Å": 0.8, "spin_in_s,_p_and_d": {"r²SCAN": "0.002 0.000 0.000", "LAK": "0.002 -0.001 0.000", "HSE06": "0.002 0.000 0.000"}, "isotropic_coupling_MHz": {"r²SCAN": 75.3, "LAK": 52.5, "HSE06": 59.9}, "principal_values_MHz": {"r²SCAN": [75.1, 75.2, 75.5], "LAK": [52.3, 52.4, 52.8], "HSE06": [59.7, 59.9, 60.2]}}], "ESR_pattern's_standard_deviation_mT": {"whole": {"r²SCAN": 297.0, "LAK": 296.9, "HSE06": 342.1}, "without_the_nucleus_that_adds_most": {"r²SCAN": 23.7, "LAK": 16.3, "HSE06": 17.4}}, "run_times": ["r²SCAN single point with spin, and hyperfine couplings, in VASP (162 atoms): 2,181 s on 16 vCPUs (AMD EPYC).", "LAK single point with spin, and hyperfine couplings, in VASP (162 atoms): 2,454 s on 16 vCPUs (AMD EPYC).", "HSE06 single point with spin, and hyperfine couplings, in VASP (162 atoms): 2,365 s on 32 vCPUs (Intel Xeon)."]}